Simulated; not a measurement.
{"formula": "PO2F", "space_group": "P2_12_12_1", "property": "phonon spectrum", "method": {"name": "harmonic phonons by finite displacements in r²SCAN+rVV10", "program": "The DFT code for the forces and phonopy 4.13 for the dynamical matrices, with our own scripts for the force constants, their interpolation and the sums", "known_error": "In our tests of r²SCAN on insulators without moments, the highest optical frequency at Γ, without any longitudinal shift, was typically 1.3% from the measured one (91 crystals) and the entropy at 298 K 1.2% (62), with nine in ten within about 6 and 4%, but one soft polar mode was 30% too low. Those tests had phonopy's usual interpolation, and not this one, which hasn't been tested against measurement. It's least sure for the softest sound waves, which it can make too stiff or too soft, and so for the displacements, above all in layers, chains or molecules."}, "notes": ["The force constants are from frozen waves at 8 distinct wavevectors, on a superlattice that is at least 9 Å across.", "The LO–TO splitting is from Born charges and ε∞ found by perturbation theory with r²SCAN.", "The optical frequencies at Γ are without the shift of the longitudinal modes.", "The sums over the modes are given whether or not the crystal survives to each temperature, and leave out anharmonicity and thermal expansion.", "An instability between the calculated wavevectors could be missed, as could a weak one to a uniform strain.", "The Debye temperature is that of a Debye spectrum with the same mean frequency, and can lie far from the usual one, which rests on the sound waves.", "Wavevectors q are in the reciprocal axes of the conventional cell.", "The remaining notes are on the crystal's structure and ground state.", "The gap in r²SCAN+rVV10 is typically 20 to 30% too narrow, by our tests."], "caution": "Some of these results are doubtful; see the notes after them.", "values": {"has_imaginary_modes": false, "highest_frequency_cm-1": 1428, "optical_frequencies_at_gamma_cm-1": [55, 63, 69, 75, 96, 96, 109, 113, 135, 186, 199, 251, 253, 280, 294, 333, 334, 376, 378, 383, 388, 391, 397, 467, 468, 487, 490, 553, 566, 604, 607, 772, 785, 910, 911, 956, 965, 970, 971, 1103, 1125, 1355, 1376, 1399, 1404], "highest_longitudinal_frequency_at_gamma_cm-1": 1428, "frequencies_at_zone_boundary_cm-1": {"q = (0, 0, 1/2)": [41, 41, 50, 50, 67, 67, 82, 82, 95, 95, 119, 119, 189, 189, 267, 267, 277, 277, 334, 334, 377, 377, 385, 385, 403, 403, 467, 467, 490, 490, 567, 567, 606, 606, 786, 786, 912, 912, 961, 961, 970, 970, 1127, 1127, 1383, 1383, 1420, 1420], "q = (0, 1/2, 0)": [58, 58, 66, 66, 82, 82, 94, 94, 101, 101, 131, 131, 192, 192, 247, 247, 270, 270, 336, 336, 377, 377, 390, 390, 405, 405, 466, 466, 504, 504, 558, 558, 606, 606, 777, 777, 949, 949, 968, 968, 979, 979, 1125, 1125, 1376, 1376, 1381, 1381], "q = (0, 1/2, 1/2)": [60, 60, 64, 64, 82, 82, 86, 86, 102, 102, 137, 137, 197, 197, 234, 234, 278, 278, 336, 336, 380, 380, 392, 392, 398, 398, 468, 468, 502, 502, 559, 559, 606, 606, 777, 777, 950, 950, 967, 967, 976, 976, 1122, 1122, 1378, 1378, 1382, 1382], "q = (1/2, 0, 0)": [64, 64, 80, 80, 88, 88, 98, 98, 114, 114, 121, 121, 259, 259, 269, 269, 285, 285, 301, 301, 412, 412, 424, 424, 427, 427, 449, 449, 467, 467, 469, 469, 721, 721, 725, 725, 938, 938, 942, 942, 1084, 1084, 1122, 1122, 1362, 1362, 1381, 1381], "q = (1/2, 0, 1/2)": [70, 70, 72, 72, 89, 89, 98, 98, 112, 112, 121, 121, 263, 263, 266, 266, 290, 290, 298, 298, 412, 412, 420, 420, 436, 436, 441, 441, 467, 467, 469, 469, 722, 722, 724, 724, 938, 938, 942, 942, 1094, 1094, 1107, 1107, 1366, 1366, 1379, 1379], "q = (1/2, 1/2, 0)": [76, 76, 81, 81, 91, 91, 100, 100, 116, 116, 124, 124, 254, 254, 266, 266, 289, 289, 301, 301, 418, 418, 419, 419, 431, 431, 442, 442, 471, 471, 472, 472, 713, 713, 719, 719, 957, 957, 962, 962, 1084, 1084, 1086, 1086, 1370, 1370, 1376, 1376], "q = (1/2, 1/2, 1/2)": [81, 81, 81, 81, 88, 88, 88, 88, 123, 123, 123, 123, 260, 260, 260, 260, 296, 296, 296, 296, 418, 418, 418, 418, 439, 439, 439, 439, 471, 471, 471, 471, 716, 716, 716, 716, 960, 960, 960, 960, 1085, 1085, 1085, 1085, 1373, 1373, 1373, 1373]}, "dispersion_cm-1": {"(ζ, 0, 0)": {"ζ = 0": [0, 0, 0, 55, 63, 69, 75, 96, 96, 109, 113, 135, 192, 199, 251, 253, 280, 294, 333, 343, 376, 382, 383, 388, 391, 397, 468, 487, 490, 541, 553, 566, 604, 622, 772, 785, 910, 911, 956, 967, 970, 1103, 1125, 1138, 1355, 1375, 1402, 1404], "ζ = 1/4*": [43, 49, 73, 77, 82, 82, 95, 99, 103, 103, 126, 137, 216, 225, 259, 265, 280, 284, 320, 330, 359, 373, 395, 405, 426, 427, 455, 479, 482, 495, 519, 527, 647, 665, 762, 777, 921, 925, 951, 956, 1021, 1107, 1115, 1134, 1357, 1370, 1390, 1393], "ζ = 1/2": [64, 64, 80, 80, 88, 88, 98, 98, 114, 114, 121, 121, 259, 259, 269, 269, 285, 285, 301, 301, 412, 412, 424, 424, 427, 427, 449, 449, 467, 467, 469, 469, 721, 721, 725, 725, 938, 938, 942, 942, 1084, 1084, 1122, 1122, 1362, 1362, 1381, 1381]}, "(0, ζ, 0)": {"ζ = 0": [0, 0, 0, 63, 63, 69, 75, 96, 96, 109, 115, 135, 186, 199, 251, 253, 280, 294, 333, 334, 376, 378, 383, 388, 391, 407, 467, 468, 490, 514, 553, 567, 604, 607, 772, 787, 911, 956, 965, 967, 970, 971, 1103, 1162, 1355, 1375, 1399, 1408], "ζ = 1/4*": [38, 44, 59, 62, 73, 74, 94, 95, 101, 107, 113, 135, 187, 199, 248, 253, 268, 285, 333, 335, 377, 378, 387, 390, 397, 406, 465, 468, 496, 512, 555, 563, 606, 606, 773, 783, 928, 956, 967, 967, 973, 974, 1108, 1149, 1361, 1376, 1392, 1397], "ζ = 1/2": [58, 58, 66, 66, 82, 82, 94, 94, 101, 101, 131, 131, 192, 192, 247, 247, 270, 270, 336, 336, 377, 377, 390, 390, 405, 405, 466, 466, 504, 504, 558, 558, 606, 606, 777, 777, 949, 949, 968, 968, 979, 979, 1125, 1125, 1376, 1376, 1381, 1381]}, "(0, 0, ζ)": {"ζ = 0": [0, 0, 0, 55, 64, 69, 75, 96, 96, 109, 113, 135, 186, 199, 253, 253, 281, 294, 333, 334, 376, 378, 383, 388, 397, 405, 467, 468, 487, 492, 566, 569, 604, 607, 785, 788, 910, 913, 956, 965, 970, 971, 1125, 1129, 1375, 1399, 1404, 1428], "ζ = 1/4*": [21, 28, 36, 56, 61, 71, 75, 93, 94, 106, 111, 130, 186, 195, 258, 260, 278, 289, 333, 334, 376, 378, 384, 387, 399, 405, 467, 468, 488, 491, 566, 568, 605, 607, 785, 787, 911, 913, 957, 964, 970, 971, 1126, 1128, 1377, 1392, 1412, 1426], "ζ = 1/2": [41, 41, 50, 50, 67, 67, 82, 82, 95, 95, 119, 119, 189, 189, 267, 267, 277, 277, 334, 334, 377, 377, 385, 385, 403, 403, 467, 467, 490, 490, 567, 567, 606, 606, 786, 786, 912, 912, 961, 961, 970, 970, 1127, 1127, 1383, 1383, 1420, 1420]}}, "density_of_states": {"bin_width_cm-1": 100, "percent_of_modes": [16, 10, 12, 9, 16, 4, 4, 5, 0, 9, 3, 4, 0, 8, 0]}, "mean_frequency_cm-1": 522, "mean_frequency_by_element_cm-1": {"P": 637, "O": 532, "F": 387}, "debye_temperature_of_the_mean_frequency_K": 1001, "widest_gap_cm-1": 193, "branch_groups": [{"branches": 12, "range_cm-1": [0, 139], "kinetic_energy_percent": {"O": 47, "F": 32, "P": 21}}, {"branches": 8, "range_cm-1": [186, 343], "kinetic_energy_percent": {"O": 47, "F": 41, "P": 12}}, {"branches": 12, "range_cm-1": [356, 569], "kinetic_energy_percent": {"O": 60, "P": 21, "F": 19}}, {"branches": 4, "range_cm-1": [605, 788], "kinetic_energy_percent": {"P": 54, "O": 37}}, {"branches": 8, "range_cm-1": [910, 1162], "kinetic_energy_percent": {"O": 45, "F": 27, "P": 27}}, {"branches": 4, "range_cm-1": [1355, 1428], "kinetic_energy_percent": {"O": 58, "P": 41}}], "zero_point_energy_meV_per_atom": 97.0, "vibrational_free_energy_meV_per_atom": {"50 K": 97, "100 K": 95, "200 K": 85, "298 K": 69, "600 K": -9, "1000 K": -163}, "vibrational_entropy_J_per_K_mol_atoms": {"50 K": 2.1, "100 K": 5.8, "200 K": 12.5, "298 K": 18.1, "600 K": 31.1, "1000 K": 42.5}, "isochoric_heat_capacity_J_per_K_mol_atoms": {"50 K": 3.8, "100 K": 7.2, "200 K": 12.4, "298 K": 15.8, "600 K": 21.0, "1000 K": 23.3}, "isochoric_specific_heat_at_298_K_J_per_g_K": 0.77, "mean_on_site_force_constant_N_per_m": {"P": 1071, "O": 431, "F": 276}, "rms_displacement_along_one_axis_at_298_K_Å": {"P": 0.102, "O": 0.141, "F": 0.139}, "rms_displacement_along_one_axis_at_0_K_Å": {"P": 0.047, "O": 0.068, "F": 0.068}, "rms_displacement_by_axis_at_298_K_Å": {"P": {"a": 0.086, "b": 0.113, "c": 0.106}, "O": {"a": 0.118, "b": 0.17, "c": 0.131}, "F": {"a": 0.138, "b": 0.114, "c": 0.162}}}, "structure": {"cell": {"a": 4.597, "b": 4.745, "c": 8.902}, "sites": [["P", "4a", 0.3104, 0.1588, 0.0941], ["O", "4a", 0.134, 0.2812, 0.9558], ["O", "4a", 0.2365, 0.2608, 0.2421], ["F", "4a", 0.2192, 0.158, 0.5698]], "relaxed_in": "r²SCAN+rVV10", "starting_structure": "a calculated one from the Open Quantum Materials Database"}, "ground_state": {"method": "r²SCAN+rVV10", "program": "dft", "energy_above_hull_meV_per_atom": 15, "magnetic_order": "none"}, "notes_on_the_results": {"notes": ["For the interpolation, each force constant, apart from the dipoles' part, which is summed by Ewald's method, is shared among its pair's periodic images, with weights that fall as the seventh power of their distance, and the shares are then adjusted to meet Born and Huang's conditions of rotational invariance and zero stress. That leaves the modes at the superlattice's own wavevectors as they were calculated.", "The zone's boundary is listed only where a wave doubles the cell. The softest mode there has 38% of its kinetic energy on O, 37% on P and 25% on F, and moves the atoms mostly along b.", "The displacements are rough, since they rest on long waves that slide layers, chains or molecules past one another.", "The dispersion's lines are in the reciprocal axes of the conventional cell, and run from Γ up to the wave that doubles the primitive cell. A point with * is interpolated, which is least sure for the lowest branches, and can make a real mode imaginary, or an imaginary one real. At ζ = 0 the longitudinal modes have their shift for that direction. On a superlattice under 10 Å across, a low mode with * can be off by half or more, as one was in our test of HfVGe.", "The remaining notes are on the crystal's structure and ground state.", "The crystal's relaxation moved far from the starting structure."]}, "run_times": {"this_property": ["r²SCAN+rVV10 single point, 25 runs (16 atoms, 64 k-points): 13 to 17 s each on 4 vCPUs (Intel Xeon), summing to 6.2 min.", "r²SCAN+rVV10 single point, 85 runs (32 atoms, 32 k-points): 6 to 14 s each on 16 vCPUs, summing to 14 min.", "r²SCAN DFPT permittivity and Born charges with their ground state (16 atoms, 48 k-points, further k-points of its own for the field's response): 12 s on 16 vCPUs (AMD EPYC).", "phonopy, phonon spectrum and thermal properties from given force constants (16 atoms): 9 s on 4 vCPUs (Intel Xeon).", "phonopy, phonon spectrum and thermal properties from given force constants (16 atoms): 14 s on 1 vCPU (Intel Xeon).", "phonopy, phonon density of states from given force constants (16 atoms): 4 s on 1 vCPU (Intel Xeon).", "phonopy, phonon dispersion from given force constants (16 atoms): 1 s on 1 vCPU (Intel Xeon).", "Together these used 4.1 vCPU-hours."]}}